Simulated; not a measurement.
{"formula": "Ni7Al", "space_group": "Fm-3m", "property": "orbital make-up of the electronic states", "method": {"name": "r²SCAN, with Löwdin's projections of the states", "program": "our DFT code", "known_error": "In our tests on 61 crystals, our DFT code and VASP agreed within 0.05 eV on a centre and 1 point on a share nine times in ten, but another choice of orbitals often changes a share by 10 to 60% of itself, and typically moves a centre by 0.1 eV, or by 0.3 for an early metal's d and 0.7 for a metal's p."}, "notes": ["Our DFT code projects the states on free atoms' orbitals, made orthogonal by Löwdin's method, and our own script averages over energy, so counts and shares are approximate.", "A shell's centre is the mean energy of the middle 80% of its filled states, over all its element's atoms, and its marks are the means around their 10% and 90% points. Its count includes its share of the bonds, so a formally empty shell has one too.", "Energies are from the Fermi level, and states are counted down to −12 eV, or −17 for Al 3p. A shell may have gaps between its marks, so its centre is a mean and needn't be a level. Weight in a distant band can pull a mark far out, and the centre too.", "Densities of states are of both spins, and are converged to about 5%, except beside narrow peaks and in dips. Those at the Fermi level are averaged over about 0.1 eV, so beside a steep edge they take in its tail.", "The rest of the states lies in shells that aren't named, such as most elements' outer s, or in no orbital, as between the atoms. Most metals' empty p shells aren't projected on, so their neighbours' counts and shares take in part of that weight.", "The remaining notes are on the crystal's structure and ground state.", "r²SCAN can give a metal moments that are too large, or that the real one lacks, and can choose the wrong order."], "caution": "The crystal's structure or ground state is in some doubt; see the notes after the results.", "values": {"filled_shells": {"Ni 3d": {"electrons_per_atom": 8.8, "centre_eV": -2.24, "lower_mark_eV": -4.2, "upper_mark_eV": -0.7}, "Al 3p": {"electrons_per_atom": 2.6, "centre_eV": -4.48, "lower_mark_eV": -6.9, "upper_mark_eV": -1.7}}, "states_at_the_fermi_level_per_eV_per_atom": 1.03, "mean_states_per_eV_per_atom_in_ranges_from_the_fermi_level": {"−1.5 to 0 eV": 1.74, "−0.3 to 0 eV": 0.99, "0 to 0.3 eV": 0.91, "0 to 1.5 eV": 0.55}, "shares_at_the_fermi_level_percent": {"Ni 3d": 89, "Al 3p": 2, "the rest": 9}, "states_at_the_fermi_level_per_eV_per_atom_of_its_element": {"Ni 3d": 1.04, "Al 3p": 0.17}}, "structure": {"cell": {"a": 7.008}, "sites": [["Ni", "4a", 0, 0, 0], ["Ni", "24d", 0, 0.25, 0.25], ["Al", "4b", 0.5, 0.5, 0.5]], "relaxed_in": "r²SCAN", "starting_structure": "a calculated one from the Alexandria database"}, "ground_state": {"method": "r²SCAN", "program": "our DFT code", "energy_above_hull_meV_per_atom": 23, "magnetic_order": "ferromagnetic"}, "notes_on_the_results": {"notes": ["Within 1.5 eV of the Fermi level the density of states, per eV and atom and averaged over about 0.1 eV, is highest (2.71) at −1.20 eV. Within 1.5 eV of the Fermi level it is lowest (0.28) at +1.30 eV.", "The remaining notes are on the crystal's structure and ground state.", "Another structure of this formula, one from Alexandria in space group I4/mmm, lies 6 meV per atom below the crystal."]}, "run_times": {"this_property": ["Our DFT code, r²SCAN single point with density of states (8 atoms, 9×9×9 k-mesh, 16×16×16 k-mesh for the density of states, spin-polarised): 17 s on 16 vCPUs (AMD EPYC)."]}}